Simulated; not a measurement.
{"formula": "Sr2Al7", "space_group": "P-3m1", "property": "electric field gradients and quadrupole couplings", "method": {"name": "r²SCAN", "program": "dft", "known_error": "In our tests on 74 crystals, 83 quadrupole couplings of various elements lay typically 10% from the measured ones, and within 25% four times in five, though small ones can be far off."}, "notes": ["The gradients are for atoms at rest. Vzz is the tensor's principal value of largest size. A coupling is the size of eQVzz/h, for the isotope's tabulated quadrupole moment Q (Stone, IAEA, INDC(NDS)-0833, 2021). A site's number counts its element's sites in the structure's order."], "caution": "Some of these results are doubtful; see the notes after them.", "structure": {"cell": {"a": 6.033, "c": 6.25}, "sites": [["Sr", "2d", "1/3", "2/3", 0.1319], ["Al", "1a", 0, 0, 0], ["Al", "6i", 0.1745, 0.8255, 0.6577]], "relaxed_in": "r²SCAN", "starting_structure": "a calculated one from the Open Quantum Materials Database"}, "values": {"sites": {"Sr": {"Vzz_1e21_V_per_m2": 1.53, "asymmetry": 0.0, "isotope": "87Sr", "quadrupole_coupling_size_MHz": 11.3, "highest_NQR_line_MHz": 1.88}, "Al1": {"Vzz_1e21_V_per_m2": -0.21, "asymmetry": 0.0, "Vzz_axis": "along c", "isotope": "27Al", "quadrupole_coupling_size_MHz": 0.738, "highest_NQR_line_MHz": 0.221}, "Al2": {"Vzz_1e21_V_per_m2": 1.62, "asymmetry": 0.99, "isotope": "27Al", "quadrupole_coupling_size_MHz": 5.74, "highest_NQR_line_MHz": 1.52}}}, "ground_state": {"method": "r²SCAN", "program": "dft", "energy_above_hull_meV_per_atom": 74, "magnetic_order": "none"}, "notes_on_the_results": {"notes": ["By Löwdin's projections, Al1's p orbital along the axis of Vzz holds 0.70 electrons, and the two across it 0.75 each on average; Al2's p orbital along the axis of Vzz holds 0.63 electrons, and the two across it 0.74 each on average. These counts move charge from anions to cations, so they compare only between sites with like neighbours, and to about 0.03 electron. In our tests an imbalance of under 0.2 electron followed the gradient poorly.", "At Sr, a coarser mesh of k-points may change the gradient by up to a quarter, or by 0.04 × 10²¹ V/m² where it is small.", "Where the asymmetry is near 1, Vzz's sign and axis say little."]}, "run_times": {"this_property": ["r²SCAN single point with electric field gradients, 2 runs (9 atoms): 5 s (1,080 k-points) and 8 s (2,250 k-points) on 16 vCPUs (AMD EPYC).", "r²SCAN single point (9 atoms, 486 k-points): 10 s on 4 vCPUs (AMD EPYC).", "Together these used 4.1 vCPU-minutes."]}}